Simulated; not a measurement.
{"formula": "Tl2O", "space_group": "R-3m", "property": "Raman spectrum", "method": {"name": "harmonic modes at Γ, from force constants by displacements in r²SCAN+rVV10, and Born charges and Raman tensors by perturbation theory in r²SCAN, with Placzek's formula for a powder's areas at 532 nm and 300 K, off resonance", "program": "The DFT code, with our own scripts for the modes, their symmetries and their areas", "known_error": "In our tests on 40 insulators, half of 110 measured Raman lines were met within 1.4%, and nine in ten within 7%; the line of largest area was the one that is measured strongest in 8 of 10 crystals (whose spectra we took from memory), and no efficiency was set against a measured one."}, "notes": ["Strongest means of largest area. Widths aren't calculated, and a narrow line may stand taller.", "The vibrations are calculated without spin–orbit coupling, which can shift them with such heavy atoms.", "The remaining notes are on the crystal's structure and ground state.", "With spin–orbit coupling a gap in r²SCAN+rVV10 is usually too narrow, so it needn't be nearer the real one than the gap without."], "caution": "Some of these results are doubtful; see the notes after them.", "structure": {"cell": {"a": 3.502, "c": 38.315}, "sites": [["Tl", "6c", 0, 0, 0.1225], ["Tl", "6c", 0, 0, 0.2897], ["O", "6c", 0, 0, 0.4165]], "relaxed_in": "r²SCAN+rVV10", "starting_structure": "a measured one from the Crystallography Open Database"}, "values": {"lines_allowed_by_symmetry": 6, "strongest_line_cm-1": 112, "strongest_line_percent_of_area": 62, "strongest_line_efficiency_1e-9_per_cm_per_sr": 6000, "total_efficiency_1e-9_per_cm_per_sr": 9700, "lines": [{"frequency_cm-1": 17, "symmetry": "Eg", "area_percent_of_strongest": null, "kinetic_energy_and_motion": "Tl 96%"}, {"frequency_cm-1": 32, "symmetry": "A1g", "area_percent_of_strongest": null, "kinetic_energy_and_motion": "Tl 96%"}, {"frequency_cm-1": 45, "symmetry": "Eg", "area_percent_of_strongest": null, "kinetic_energy_and_motion": "Tl 100%"}, {"frequency_cm-1": 112, "symmetry": "A1g", "area_percent_of_strongest": 100, "kinetic_energy_and_motion": "Tl 100%"}, {"frequency_cm-1": 155, "symmetry": "Eg", "area_percent_of_strongest": 59, "kinetic_energy_and_motion": "O 96%"}, {"frequency_cm-1": 408, "symmetry": "A1g", "area_percent_of_strongest": 1, "kinetic_energy_and_motion": "O 96%"}], "optical_modes_by_where_symmetry_allows_them": {"Raman": "3A1g + 3Eg", "infrared": "2A2u + 2Eu"}, "mean_electronic_permittivity": 12.42}, "ground_state": {"method": "r²SCAN+rVV10", "program": "dft", "energy_above_hull_meV_per_atom": 0, "magnetic_order": "none"}, "notes_on_the_results": {"notes": ["Its lines under 50 cm⁻¹ aren't counted among the strongest, in the shares or in the efficiencies. They lie close to the laser's own line, and their areas go nearly as the inverse square of an unsure frequency. As calculated, and in percent of the strongest line above 50 cm⁻¹, those areas are 220 at 17, 2 at 32 and 38 at 45 cm⁻¹.", "For the three strongest lines above 50 cm⁻¹, the sites with at least 15% of the kinetic energy are: Tl1 (50%) and Tl2 (50%) in the A1g line at 112 cm⁻¹; O (96%) in the Eg line at 155 cm⁻¹; O (96%) in the A1g line at 408 cm⁻¹. An element's sites are numbered in the structure's order.", "With a least direct gap of only 0.92 eV in r²SCAN+rVV10, the Raman strengths are rough, and in our test a gap of 1.2 eV gave ZnO the wrong strongest line. They grow fast as a gap narrows, so any error in the gap shows in them, and a laser of 2.33 eV that is near the real gap, or above it, gives other strengths, by resonance.", "The lowest frequency is too near zero to tell whether the crystal would distort, since for such a vibration a real one under 20 cm⁻¹ can't be told from an imaginary one.", "A separate calculation of its harmonic spectrum, by frozen waves, found no imaginary mode at its own wavevectors.", "The remaining notes are on the crystal's structure and ground state.", "At its size, the gap in r²SCAN+rVV10 is typically 20 to 40% too narrow, by our tests, and can be under half the real one."]}, "run_times": {"this_property": ["r²SCAN+rVV10 finite-difference Γ-point phonons with their ground state (6 atoms, 196 k-points): 17 s on 16 vCPUs (AMD EPYC).", "r²SCAN DFPT permittivity and Born charges with their ground state (6 atoms, 196 k-points, 1,323-point k-mesh for the density and further k-points of its own for the field's response): 42 s on 16 vCPUs (AMD EPYC).", "r²SCAN DFPT Raman tensors and χ⁽²⁾ with their ground state (6 atoms, 100 k-points, 1,600-point k-mesh for the density and further k-points of its own for the field's response): 4.9 min on 16 vCPUs (Intel Xeon).", "Together these used 94 vCPU-minutes."]}}